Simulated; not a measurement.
{"formula": "Ba2Pd4CuSn3", "space_group": "P-4m2", "property": "electric field gradients and quadrupole couplings", "method": {"name": "r²SCAN", "program": "our DFT code", "known_error": "In our tests on 74 crystals, 83 quadrupole couplings of various elements lay typically 10% from the measured ones, and within 25% four times in five, though small ones can be far off."}, "notes": ["The gradients are for atoms at rest. Vzz is the tensor's principal value of largest size. A coupling is the size of eQVzz/h, for the isotope's tabulated quadrupole moment Q (Stone, IAEA, INDC(NDS)-0833, 2021). A site's number counts its element's sites in the structure's order.", "Spin–orbit coupling is left out, which can move the gradients at and beside Sn. In our tests it moved some heavy elements' by next to nothing, and Bi's in Bi₂Se₃ by over half."], "caution": "Some of these results are doubtful; see the notes after them.", "structure": {"cell": {"a": 4.659, "c": 10.83}, "sites": [["Ba", "2g", 0, 0.5, 0.2567], ["Pd", "1a", 0, 0, 0], ["Pd", "1b", 0.5, 0.5, 0], ["Pd", "2g", 0, 0.5, 0.6229], ["Cu", "1c", 0.5, 0.5, 0.5], ["Sn", "1d", 0, 0, 0.5], ["Sn", "2g", 0, 0.5, 0.8775]], "relaxed_in": "r²SCAN", "starting_structure": "a calculated one from the Alexandria database"}, "values": {"sites": {"Ba": {"Vzz_1e21_V_per_m2": 2.14, "asymmetry": 0.95, "isotope": "137Ba", "quadrupole_coupling_size_MHz": 12.2, "highest_NQR_line_MHz": 6.97}, "Pd1": {"Vzz_1e21_V_per_m2": 3.72, "asymmetry": 0.0, "isotope": "105Pd", "quadrupole_coupling_size_MHz": 59.4, "highest_NQR_line_MHz": 17.8}, "Pd2": {"Vzz_1e21_V_per_m2": 3.69, "asymmetry": 0.0, "isotope": "105Pd", "quadrupole_coupling_size_MHz": 58.9, "highest_NQR_line_MHz": 17.7}, "Pd3": {"Vzz_1e21_V_per_m2": 3.57, "asymmetry": 0.41, "isotope": "105Pd", "quadrupole_coupling_size_MHz": 56.9, "highest_NQR_line_MHz": 16.6}, "Cu": {"Vzz_1e21_V_per_m2": 2.1, "asymmetry": 0.0, "Vzz_axis": "along c", "isotope": "63Cu", "quadrupole_coupling_size_MHz": 11.2, "highest_NQR_line_MHz": 5.59}, "Sn1": {"Vzz_1e21_V_per_m2": -10.9, "asymmetry": 0.0}, "Sn2": {"Vzz_1e21_V_per_m2": null}}}, "ground_state": {"method": "r²SCAN", "program": "our DFT code", "energy_above_hull_meV_per_atom": 59, "magnetic_order": "none"}, "notes_on_the_results": {"notes": ["In 10²¹ V/m², Vzz comes out as +0.42 (asymmetry 0.51) at Sn2. That isn't given as a value, since it changes much with the k-points.", "By Löwdin's projections, Cu's d orbitals hold 9.80 electrons, and dxy + dx²−y² − (dxz + dyz)/2 − dz² is −0.02, with z along the axis of Vzz. These counts move charge from anions to cations, so they compare only between sites with like neighbours, and to about 0.03 electron. A positive imbalance makes Vzz more positive, but uneven p orbitals, which aren't counted, often outweigh it.", "The gradient at Pd1, Pd2 and Pd3 is what is left of large parts that cancel. In our repeats of gradients over 0.3 × 10²¹ V/m² that passed our other checks, our DFT code's and VASP's sizes differed by over a quarter at 3 of 36 sites of Pd and 12 of 55 of Pt.", "At Ba, Pd1, Pd2, Pd3 and Sn1, a coarser mesh of k-points may change the gradient by up to a quarter, or by 0.04 × 10²¹ V/m² where it is small.", "Where the asymmetry is near 1, Vzz's sign and axis say little."]}, "run_times": {"this_property": ["Our DFT code, r²SCAN single point with electric field gradients (10 atoms, 1,620 k-points): 40 s on 16 vCPUs (AMD EPYC).", "Our DFT code, r²SCAN single point with electric field gradients (10 atoms, 784 k-points): 91 s on 4 vCPUs (AMD EPYC).", "Our DFT code, r²SCAN single point (10 atoms, 384 k-points): 72 s on 4 vCPUs (AMD EPYC).", "Together these used 22 vCPU-minutes."]}}